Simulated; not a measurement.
{"formula": "MnB4", "space_group": "P2_1/c", "property": "relaxed structure and ground state", "method": {"name": "BEEF-vdW", "program": "VASP 6.6.1", "in_general": "The crystal is relaxed with density functional theory in VASP, a plane-wave PAW code, using BEEF-vdW, a nonlocal van der Waals functional that was trained on molecules, solids and surfaces, with spin. DFT starts from a learned potential's guess (PET-MAD or PET-OMat) where that lies near the starting structure, and from the starting structure too where the guess goes far. A few collinear magnetic orders are tried wherever a moment survives, and the relaxation keeps the starting symmetry unless such an order lowers it. All this is at 0 K, for perfectly ordered crystals, without zero-point energy, spin–orbit coupling or a Hubbard U. VASP gives the energies, forces and stresses, and our own optimiser moves the atoms and the cell, with the stress corrected for the finite cutoff."}, "values": {"volume_Å3_per_atom": 7.25, "density_g_per_cm3": 4.5, "formation_energy_eV_per_atom": -0.272, "band_gap_eV": 0.0, "magnetic_order": "none"}, "structure": {"cell": {"a": 5.446, "b": 5.359, "c": 5.477, "beta": 114.91}, "sites": [["Mn", "4e", 0.2296, 0.0005, 0.2234], ["B", "4e", 0.1356, 0.6864, 0.3617], ["B", "4e", 0.1709, 0.1303, 0.8246], ["B", "4e", 0.3371, 0.6303, 0.158], ["B", "4e", 0.3706, 0.1807, 0.6253]], "relaxed_in": "BEEF-vdW", "starting_structure": "a calculated one from the Materials Project", "before_relaxation": {"space_group": "P2_1/c", "cell": {"a": 5.422, "b": 5.327, "c": 5.455, "beta": 114.82}, "sites": [["Mn", "4e", 0.2287, 0.0006, 0.2223], ["B", "4e", 0.1352, 0.6871, 0.362], ["B", "4e", 0.1707, 0.1299, 0.8244], ["B", "4e", 0.3367, 0.6293, 0.1582], ["B", "4e", 0.3706, 0.1814, 0.6255]]}}, "notes_on_the_results": {"notes": ["Relaxed MnB₄: space group P2_1/c, 20 atoms in the primitive cell, 7.25 Å³ per atom, 4.50 g/cm³", "Neighbours: Mn has 12 B at 2.00 to 2.31 Å and 1 Mn at 2.66 Å. B1 has 4 B at 1.73 to 1.89 Å and 3 Mn (1 at 2.00, 1 at 2.08 and 1 at 2.09 Å). B2 has 5 B at 1.73 to 2.07 Å and 3 Mn (1 at 2.12, 1 at 2.18 and 1 at 2.20 Å). B3 has 5 B at 1.69 to 2.07 Å and 3 Mn (1 at 2.14, 1 at 2.28 and 1 at 2.31 Å). B4 has 4 B at 1.69 to 1.86 Å and 3 Mn (1 at 2.04, 1 at 2.20 and 1 at 2.22 Å).", "DFT ends in this structure both from the starting structure and from a learned potential's guess.", "Formation energy: −0.272 eV per atom, from α-Mn (space group I-43m, taken as ferrimagnetic, unlike the real metal) and α-rhombohedral B (space group R-3m).", "Magnetism: no moments. No lower state came from starting with parallel or opposed spins.", "Band gap (BEEF-vdW): none, as the valence and conduction bands overlap, by at least 0.08 eV. The density of states at the Fermi level, averaged over about 0.1 eV, is 0.03 per eV per atom."]}, "run_times": {"this_calculation": ["VASP, BEEF-vdW single point, 18 runs: from 61 s (20 atoms, 32 k-points, spin-polarised, light settings) to 10 min (40 atoms, 90 k-points, spin-polarised, light settings) on 32 vCPUs, summing to 78 min.", "The learned potential PET-OMat, finite-difference Hessian to precondition DFT's relaxation, 2 runs (20 atoms): 10 to 12 s each on 4 vCPUs (AMD EPYC).", "VASP, BEEF-vdW relaxation, 2 runs (20 atoms): 3.1 min (56 k-points, 4 steps) and 4.4 min (128 k-points, 6 steps) on 32 vCPUs (AMD EPYC).", "VASP, BEEF-vdW single point with band energies (20 atoms, 300 k-points, bands at 1,057 k-points): 8.6 min on 32 vCPUs (Intel Xeon).", "Together these used 50 vCPU-hours."]}}